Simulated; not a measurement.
{"formula": "Pb2Al2Si2O9", "space_group": "Pbcn", "property": "effective masses", "method": {"name": "r²SCAN without spin–orbit coupling or phonons, as the bare bands' conductivity masses, averaged over each edge's carriers at 300 K", "program": "The DFT code and BoltzTraP2 26.3.1"}, "notes": ["A carrier's mass is the harmonic mean over directions.", "The distance to the next band is the least at one k-point, among the states within 0.1 eV of the edge.", "Spin–orbit coupling on its heavy atoms can change the masses markedly.", "Coordinates of k are in the reciprocal axes of the conventional cell.", "The remaining notes are on the crystal's structure and ground state.", "The gap in r²SCAN is typically 20 to 30% too narrow, by our tests.", "With spin–orbit coupling a gap in r²SCAN is usually too narrow, so it needn't be nearer the real one than the gap without."], "caution": "Some of these results are doubtful; see the notes after them.", "structure": {"cell": {"a": 6.918, "b": 10.707, "c": 9.751}, "sites": [["Pb", "8d", 0.0536, 0.3043, 0.0491], ["Al", "4a", 0, 0, 0], ["Al", "4c", 0, 0.8537, 0.25], ["Si", "8d", 0.2168, 0.4116, 0.7484], ["O", "4c", 0, 0.5235, 0.25], ["O", "8d", 0.1088, 0.1415, 0.5772], ["O", "8d", 0.152, 0.007, 0.8365], ["O", "8d", 0.1846, 0.2736, 0.8161], ["O", "8d", 0.192, 0.1058, 0.096]], "relaxed_in": "r²SCAN", "starting_structure": "a measured one from the Crystallography Open Database"}, "values": {"electron_mass_mₑ": 0.71, "electron_masses_by_direction_mₑ": {"along c": 0.5, "along b": 0.83, "along a": 0.99}, "electron_density_of_states_mass_mₑ": 0.72, "effective_density_of_conduction_states_at_300_K_per_cm3": 1.5e+19, "conduction_bottom_at": "Γ", "distance_to_the_next_conduction_band_eV": 0.2, "hole_mass_mₑ": 3.4, "hole_masses_by_direction_mₑ": {"along b": 2.4, "along c": 3.5, "along a": 5.3}, "hole_density_of_states_mass_mₑ": 4.4, "effective_density_of_valence_states_at_300_K_per_cm3": 2.3e+20, "valence_top_at": "near k = (0.2, 0, 0)", "distance_to_the_next_valence_band_eV": 0.02}, "ground_state": {"method": "r²SCAN", "program": "dft", "energy_above_hull_meV_per_atom": 0, "magnetic_order": "none"}, "notes_on_the_results": {"notes": ["The remaining notes are on the crystal's structure and ground state.", "The ground state's band edges weren't searched for again with spin–orbit coupling, so its gap with that may be too wide."], "on_the_method": {"known_error": "We have no test on bands as narrow as its holes', whose masses depend strongly on the functional, and whose real carriers often hop as small polarons."}}, "run_times": {"this_property": ["r²SCAN single point with band energies, 7 runs (60 atoms, 16 k-points): from 12 s (bands at 1 k-point) to 3.1 min (bands at 320 k-points) on 16 vCPUs, summing to 7.7 min.", "BoltzTraP2, band interpolation and Boltzmann transport (60 atoms, 10 bands, 408 irreducible k-points): 6 s on 4 vCPUs (Intel Xeon).", "Together these used 2.1 vCPU-hours."]}}